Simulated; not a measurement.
{"formula": "Mg5ZrIr6", "space_group": "Cmmm", "property": "relaxed structure and formation energy", "method": {"name": "r²SCAN", "program": "our DFT code", "known_error": "On alloys and other crystals with few anions or none in our tests, it missed measured formation enthalpies by 0.05 eV per atom and volumes by 1.5% on average. Its competing phases and elements may have used any of our builds. Put on one zero, their energies agreed within 0.13 meV per atom in nine of ten, but about one magnetic run in fifty ended in another state."}, "notes": ["A learned potential took the relaxation's first steps, and DFT finished it. No distortion of lower symmetry was looked for, except any that an order of spins or orbitals brings, so the crystal may be unstable against one.", "The values with spin–orbit coupling rest on a further run, with no atom moved. All the others leave it out. In our tests on six compounds, our DFT code and VASP differed by 0.01 eV per atom on average in the coupling's effect on the formation energy.", "The hull is built from a list of measured and predicted phases of these elements, in the same method. Most of those were relaxed by a learned potential and then loosely by DFT, which in a few left the potential's cell as it was.", "In our tests the cohesive energies of 22 transition metals missed by 0.4 eV per atom on average, and a compound carries its elements' errors in proportion.", "The states at the Fermi level are averaged over about 0.1 eV.", "A label such as Mg1 counts that element's sites, in the structure's order.", "The formation energy is relative to hcp Mg, ω-Zr (lower in r²SCAN than its usual form) and fcc Ir.", "Our list of phases has no other structure of this formula, so none was compared."], "structure": {"cell": {"a": 4.423, "b": 13.222, "c": 6.254}, "sites": [["Mg", "2a", 0, 0, 0], ["Mg", "4i", 0, 0.3339, 0], ["Mg", "4j", 0, 0.3309, 0.5], ["Zr", "2d", 0, 0, 0.5], ["Ir", "4l", 0, 0.5, 0.2459], ["Ir", "8n", 0, 0.1677, 0.2471]], "relaxed_in": "r²SCAN", "before_relaxation": {"source": "a calculated one from the Alexandria database", "space_group": "Cmmm", "cell": {"a": 4.446, "b": 13.291, "c": 6.357}, "sites": [["Mg", "2a", 0, 0, 0], ["Mg", "4i", 0, 0.3332, 0], ["Mg", "4j", 0, 0.3311, 0.5], ["Zr", "2d", 0, 0, 0.5], ["Ir", "4l", 0, 0.5, 0.2449], ["Ir", "8n", 0, 0.1675, 0.2478]]}}, "values": {"formation_energy_eV_per_atom": -0.514, "energy_above_hull_meV_per_atom": 34, "cohesive_energy_eV_per_atom": 5.26, "band_gap_eV": 0.0, "states_at_fermi_level_per_eV_per_atom": 0.37, "unenhanced_sommerfeld_coefficient_mJ_per_K2_per_mol_of_atoms": 0.87, "density_g_per_cm3": 12.4, "volume_Å3_per_atom": 15.24, "magnetic_order": "none", "formation_energy_with_spin_orbit_eV_per_atom": -0.491, "band_gap_with_spin_orbit_eV": 0.0, "states_at_fermi_level_with_spin_orbit_per_eV_per_atom": 0.41, "dimensions_of_bonding": 3, "is_polar": false, "nearest_neighbours_Å": {"Mg–Ir": 2.68, "Zr–Ir": 2.72}, "neighbours": {"Mg1": "8 Ir (4 at 2.69 and 4 at 2.70 Å), 4 Mg at 3.12 Å and 2 Zr at 3.13 Å", "Mg2": "8 Ir (2 at 2.68, 2 at 2.69 and 4 at 2.70 Å) and 6 Mg (2 at 3.12 and 4 at 3.13 Å)", "Mg3": "8 Ir (2 at 2.68, 4 at 2.72 and 2 at 2.74 Å), 4 Mg (2 at 3.08 and 2 at 3.13 Å) and 2 Zr at 3.14 Å", "Zr": "8 Ir at 2.72 Å and 6 Mg (2 at 3.13 and 4 at 3.14 Å)", "Ir1": "6 Mg (2 at 2.68, 2 at 2.69 and 2 at 2.74 Å), 2 Zr at 2.72 Å and 6 Ir (1 at 3.08, 4 at 3.13 and 1 at 3.18 Å)", "Ir2": "7 Mg at 2.68 to 2.72 Å, 1 Zr at 2.72 Å and 6 Ir at 3.09 to 3.16 Å"}, "lowest_mixture_of_other_formulas": [{"formula": "MgIr", "space_group": "Cmce", "share_of_atoms": 0.5, "formation_energy_eV_per_atom": -0.401, "structure_is_from": "the Materials Project"}, {"formula": "Mg2ZrIr3", "space_group": "Cmmm", "share_of_atoms": 0.5, "formation_energy_eV_per_atom": -0.694, "structure_is_from": "Alexandria"}], "energy_above_that_mixture_meV_per_atom": 34}, "notes_on_the_results": {"notes": ["No lower state came from starting with parallel spins."]}, "run_times": {"relaxation_and_ground_state": ["The learned potential PET-MAD, first guess at the structure, which DFT may not use (12 atoms): 10 s on 4 vCPUs (Intel Xeon).", "Our DFT code, r²SCAN single point, 5 runs (12 atoms): from 10 s (200 k-points, light settings) to 26 s (480 k-points) on 4 vCPUs (AMD EPYC), summing to 85 s.", "Our DFT code, r²SCAN relaxation, 2 runs (12 atoms, 4 steps): 8 s (192 k-points) and 18 s (480 k-points) on 16 vCPUs (AMD EPYC).", "Our DFT code, r²SCAN single point with band energies (12 atoms, 270 k-points, bands at 214 k-points): 15 s on 16 vCPUs (AMD EPYC).", "Our DFT code, r²SCAN single point with density of states (12 atoms, 135 k-points, 1,080-point k-mesh for the density of states): 11 s on 16 vCPUs (AMD EPYC).", "Our DFT code, r²SCAN+SOC single point with density of states (12 atoms, 135 k-points, 1,080-point k-mesh for the density of states): 44 s on 16 vCPUs (AMD EPYC).", "Together these used 32 vCPU-minutes."]}}